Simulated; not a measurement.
{"formula": "K2FeP2O7", "space_group": "P-42_1m", "property": "infrared spectrum", "method": {"name": "r²SCAN+U (U = 2.5 eV on Fe), from the harmonic vibrations at Γ and the Born charges, with those charges from Berry phases, and with the electronic permittivity in HSE06", "program": "dft", "known_error": "In our tests of r²SCAN on 200 measured infrared and Raman lines of 41 crystals, half of the frequencies were within 1.6% and nine in ten within 7%, soft ones worst, but no intensity was compared with a measurement; none of those tests was on a magnet."}, "notes": ["In our tests HSE06's electronic permittivity was 5% below the measured one in MnO, and 7 to 25% below PBEsol+U's in four oxides.", "By symmetry, the optical modes are 10A1 + 7B1, seen in Raman spectra alone; 10B2 + 18E, seen in both Raman and infrared spectra; and 6A2, seen in neither.", "Only a few kinds of bond are examined in naming a mode's motion, so it may also stretch others.", "The lines are at their harmonic, transverse frequencies. Stability away from Γ wasn't calculated. Intensities are areas, averaged over directions and for a mole of the formula as it's written. A relative one has the largest as 100, and is null where symmetry forbids the line. Brackets give the direction of the field that is absorbed. Only the main shares of the kinetic energy are given.", "The remaining notes are on the crystal's structure and ground state.", "In our tests on oxides, the gap in r²SCAN with a U missed measured ones by 0.5 eV on average, and was about as often too wide as too narrow.", "r²SCAN+U can choose the wrong magnetic order, or give one to a crystal that really has none."], "caution": "Some of these results are doubtful; see the notes after them.", "values": {"infrared_active_lines": 28, "strongest_line_cm-1": 1046, "its_intensity_km_per_mol": 1776, "total_intensity_km_per_mol": 6577, "highest_polar_longitudinal_frequency_cm-1": 1236, "lines": [{"frequency_cm-1": 67, "symmetry": "E (⊥ c)", "relative_intensity": 0, "raman_active": true, "kinetic_energy": "O 69%"}, {"frequency_cm-1": 75, "symmetry": "B1", "relative_intensity": null, "raman_active": true, "kinetic_energy": "K 69%, O 15%"}, {"frequency_cm-1": 97, "symmetry": "B1", "relative_intensity": null, "raman_active": true, "kinetic_energy": "Fe 66%, O 31%"}, {"frequency_cm-1": 105, "symmetry": "E (⊥ c)", "relative_intensity": 0, "raman_active": true, "kinetic_energy": "K 46%, O 28%"}, {"frequency_cm-1": 113, "symmetry": "A2", "relative_intensity": null, "raman_active": false, "kinetic_energy": "O 48%, K 43%"}, {"frequency_cm-1": 114, "symmetry": "B1", "relative_intensity": null, "raman_active": true, "kinetic_energy": "O 51%, K 27%"}, {"frequency_cm-1": 118, "symmetry": "E (⊥ c)", "relative_intensity": 1, "raman_active": true, "kinetic_energy": "K 53%, O 31%, Fe 15%"}, {"frequency_cm-1": 120, "symmetry": "A2", "relative_intensity": null, "raman_active": false, "kinetic_energy": "K 57%, O 34%"}, {"frequency_cm-1": 121, "symmetry": "A1", "relative_intensity": null, "raman_active": true, "kinetic_energy": "K 91%"}, {"frequency_cm-1": 123, "symmetry": "E (⊥ c)", "relative_intensity": 5, "raman_active": true, "kinetic_energy": "K 53%, O 28%, P 17%"}, {"frequency_cm-1": 133, "symmetry": "A1", "relative_intensity": null, "raman_active": true, "kinetic_energy": "O 52%, P 30%, K 19%", "motion": "shifts P₂O₇ groups"}, {"frequency_cm-1": 136, "symmetry": "B2 (∥ c)", "relative_intensity": 0, "raman_active": true, "kinetic_energy": "Fe 59%, K 31%"}, {"frequency_cm-1": 136, "symmetry": "E (⊥ c)", "relative_intensity": 1, "raman_active": true, "kinetic_energy": "O 55%, K 31%"}, {"frequency_cm-1": 148, "symmetry": "E (⊥ c)", "relative_intensity": 0, "raman_active": true, "kinetic_energy": "O 62%, Fe 27%"}, {"frequency_cm-1": 150, "symmetry": "A1", "relative_intensity": null, "raman_active": true, "kinetic_energy": "K 73%, O 18%"}, {"frequency_cm-1": 162, "symmetry": "B2 (∥ c)", "relative_intensity": 5, "raman_active": true, "kinetic_energy": "K 59%, Fe 16%, O 15%"}, {"frequency_cm-1": 167, "symmetry": "E (⊥ c)", "relative_intensity": 6, "raman_active": true, "kinetic_energy": "K 75%, O 20%"}, {"frequency_cm-1": 182, "symmetry": "B2 (∥ c)", "relative_intensity": 6, "raman_active": true, "kinetic_energy": "K 79%"}, {"frequency_cm-1": 199, "symmetry": "B2 (∥ c)", "relative_intensity": 0, "raman_active": true, "kinetic_energy": "O 85%", "motion": "bends P₂O₇ groups"}, {"frequency_cm-1": 205, "symmetry": "A1", "relative_intensity": null, "raman_active": true, "kinetic_energy": "O 77%, K 16%", "motion": "bends P₂O₇ groups"}, {"frequency_cm-1": 218, "symmetry": "A2", "relative_intensity": null, "raman_active": false, "kinetic_energy": "O 99%", "motion": "bends P₂O₇ groups"}, {"frequency_cm-1": 235, "symmetry": "B1", "relative_intensity": null, "raman_active": true, "kinetic_energy": "O 90%"}, {"frequency_cm-1": 267, "symmetry": "E (⊥ c)", "relative_intensity": 10, "raman_active": true, "kinetic_energy": "Fe 64%, O 26%"}, {"frequency_cm-1": 307, "symmetry": "E (⊥ c)", "relative_intensity": 0, "raman_active": true, "kinetic_energy": "O 90%", "motion": "bends P₂O₇ groups"}, {"frequency_cm-1": 312, "symmetry": "A1", "relative_intensity": null, "raman_active": true, "kinetic_energy": "O 90%", "motion": "bends P₂O₇ groups"}, {"frequency_cm-1": 327, "symmetry": "E (⊥ c)", "relative_intensity": 16, "raman_active": true, "kinetic_energy": "O 68%, Fe 27%"}, {"frequency_cm-1": 336, "symmetry": "B2 (∥ c)", "relative_intensity": 0, "raman_active": true, "kinetic_energy": "O 85%", "motion": "bends P₂O₇ groups"}, {"frequency_cm-1": 401, "symmetry": "B1", "relative_intensity": null, "raman_active": true, "kinetic_energy": "O 91%", "motion": "bends P₂O₇ groups"}, {"frequency_cm-1": 449, "symmetry": "A2", "relative_intensity": null, "raman_active": false, "kinetic_energy": "O 85%, P 15%", "motion": "bends P₂O₇ groups"}, {"frequency_cm-1": 455, "symmetry": "E (⊥ c)", "relative_intensity": 16, "raman_active": true, "kinetic_energy": "O 92%", "motion": "bends P₂O₇ groups"}, {"frequency_cm-1": 482, "symmetry": "B2 (∥ c)", "relative_intensity": 1, "raman_active": true, "kinetic_energy": "O 98%", "motion": "bends P₂O₇ groups"}, {"frequency_cm-1": 490, "symmetry": "A1", "relative_intensity": null, "raman_active": true, "kinetic_energy": "O 100%", "motion": "bends P₂O₇ groups"}, {"frequency_cm-1": 499, "symmetry": "B1", "relative_intensity": null, "raman_active": true, "kinetic_energy": "O 64%, P 35%", "motion": "bends P₂O₇ groups"}, {"frequency_cm-1": 507, "symmetry": "A2", "relative_intensity": null, "raman_active": false, "kinetic_energy": "O 76%, P 24%", "motion": "bends P₂O₇ groups"}, {"frequency_cm-1": 513, "symmetry": "E (⊥ c)", "relative_intensity": 36, "raman_active": true, "kinetic_energy": "O 55%, P 42%", "motion": "bends P₂O₇ groups"}, {"frequency_cm-1": 554, "symmetry": "E (⊥ c)", "relative_intensity": 1, "raman_active": true, "kinetic_energy": "O 71%, P 25%", "motion": "bends P₂O₇ groups"}, {"frequency_cm-1": 588, "symmetry": "E (⊥ c)", "relative_intensity": 0, "raman_active": true, "kinetic_energy": "O 79%, P 17%", "motion": "bends P₂O₇ groups"}, {"frequency_cm-1": 617, "symmetry": "A1", "relative_intensity": null, "raman_active": true, "kinetic_energy": "O 73%, P 27%", "motion": "bends P₂O₇ groups"}, {"frequency_cm-1": 617, "symmetry": "B2 (∥ c)", "relative_intensity": 9, "raman_active": true, "kinetic_energy": "O 78%, P 21%", "motion": "bends P₂O₇ groups"}, {"frequency_cm-1": 681, "symmetry": "A1", "relative_intensity": null, "raman_active": true, "kinetic_energy": "P 55%, O 45%", "motion": "stretches P–O symmetrically"}, {"frequency_cm-1": 694, "symmetry": "B2 (∥ c)", "relative_intensity": 3, "raman_active": true, "kinetic_energy": "P 56%, O 44%", "motion": "stretches P–O symmetrically"}, {"frequency_cm-1": 898, "symmetry": "E (⊥ c)", "relative_intensity": 90, "raman_active": true, "kinetic_energy": "O 80%, P 20%", "motion": "stretches P–O"}, {"frequency_cm-1": 1011, "symmetry": "E (⊥ c)", "relative_intensity": 8, "raman_active": true, "kinetic_energy": "O 98%", "motion": "stretches P–O"}, {"frequency_cm-1": 1019, "symmetry": "B2 (∥ c)", "relative_intensity": 0, "raman_active": true, "kinetic_energy": "O 81%, P 19%", "motion": "stretches P–O symmetrically"}, {"frequency_cm-1": 1025, "symmetry": "A1", "relative_intensity": null, "raman_active": true, "kinetic_energy": "O 83%, P 17%", "motion": "stretches P–O symmetrically"}, {"frequency_cm-1": 1027, "symmetry": "B1", "relative_intensity": null, "raman_active": true, "kinetic_energy": "O 58%, P 42%", "motion": "stretches P–O antisymmetrically"}, {"frequency_cm-1": 1046, "symmetry": "E (⊥ c)", "relative_intensity": 100, "raman_active": true, "kinetic_energy": "O 56%, P 44%", "motion": "stretches P–O antisymmetrically"}, {"frequency_cm-1": 1128, "symmetry": "A2", "relative_intensity": null, "raman_active": false, "kinetic_energy": "O 58%, P 42%", "motion": "stretches P–O antisymmetrically"}, {"frequency_cm-1": 1168, "symmetry": "E (⊥ c)", "relative_intensity": 1, "raman_active": true, "kinetic_energy": "O 57%, P 43%", "motion": "stretches P–O antisymmetrically"}, {"frequency_cm-1": 1185, "symmetry": "A1", "relative_intensity": null, "raman_active": true, "kinetic_energy": "O 57%, P 43%", "motion": "stretches P–O antisymmetrically"}, {"frequency_cm-1": 1185, "symmetry": "B2 (∥ c)", "relative_intensity": 54, "raman_active": true, "kinetic_energy": "O 56%, P 44%", "motion": "stretches P–O antisymmetrically"}]}, "structure": {"cell": {"a": 8.118, "c": 5.511}, "sites": [["K", "4e", 0.1656, 0.6656, 0.4897], ["Fe", "2a", 0, 0, 0], ["P", "4e", 0.3665, 0.8665, 0.0389], ["O", "2c", 0, 0.5, 0.863], ["O", "4e", 0.3643, 0.8643, 0.7675], ["O", "8f", 0.0763, 0.2068, 0.8385]], "relaxed_in": "r²SCAN+U (U = 2.5 eV on Fe)", "starting_structure": "a measured one from the Crystallography Open Database"}, "ground_state": {"method": "r²SCAN+U", "program": "dft", "energy_above_hull_meV_per_atom": 0, "magnetic_order": "antiferromagnetic"}, "notes_on_the_results": {"notes": ["The second strongest line, at 898 cm⁻¹, is 90% as strong as the strongest, so a small error could make them change places.", "The Born charges, as means over directions and each element's atoms, are 1.20 for K, 2.19 for Fe, 3.32 for P and −1.61 for O. A line's dipole needn't follow from the mean Born charges, since their principal values run from 1.21 to 2.68 for Fe and from −3.54 to −0.98 for O.", "The remaining notes are on the crystal's structure and ground state.", "Learned potentials relaxed some other structures of this formula and put them higher, and DFT didn't calculate them, so one may still be lower."]}, "run_times": {"this_property": ["r²SCAN+U finite-difference Γ-point phonons with their ground state (24 atoms, 24 k-points, spin-polarised): 9.6 min on 16 vCPUs (Intel Xeon).", "r²SCAN+U single point with Berry-phase polarisation (24 atoms, 36 k-points, spin-polarised): 23 s on 4 vCPUs (Intel Xeon).", "r²SCAN+U single point with Berry-phase polarisation, 23 runs (24 atoms, 36 k-points, spin-polarised): 12 to 35 s each on 16 vCPUs (Intel Xeon), summing to 8.7 min.", "HSE06 single point (24 atoms, 8 k-points, spin-polarised): 1.8 min on 16 vCPUs (Intel Xeon).", "HSE06 DFPT permittivity and Born charges with their ground state (24 atoms, 8 k-points, further k-points of its own for the field's response, spin-polarised): 3.4 min on 32 vCPUs (Intel Xeon).", "Together these used 7.2 vCPU-hours."]}}